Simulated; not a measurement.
{"formula": "Ti2NiPtAl2", "space_group": "P-6m2", "property": "Bader charges", "method": {"name": "r²SCAN, with Bader's analysis of the density", "program": "our DFT code", "known_error": "In our tests on over 100 crystals, our DFT code's and VASP's mean charges of an element differed by 0.01 e in the median, and by about 0.3 e at most, in perchlorates, where our DFT code's match a calculation with all the electrons."}, "notes": ["Sites are numbered by element in the order of the structure's list, and are given only where an element's atoms differ by 0.05 e or more.", "A Bader charge is not an oxidation state: in a salt it's usually smaller, and in an alloy it also counts how the atoms share the space.", "Our own script averages the atoms' charges, and gives any maximum of the density on a bond between two like atoms of a non-metal or metalloid to those atoms.", "Electrons between the atoms, as in an electride, count as an atom's unless the density has a maximum there.", "The values leave out spin–orbit coupling.", "The remaining notes are on the crystal's structure and ground state.", "r²SCAN can give a metal moments that are too large, or that the real one lacks, and can choose the wrong order."], "structure": {"cell": {"a": 4.321, "c": 5.436}, "sites": [["Ti", "2g", 0, 0, 0.2395], ["Ni", "1c", "1/3", "2/3", 0], ["Pt", "1f", "2/3", "1/3", 0.5], ["Al", "1d", "1/3", "2/3", 0.5], ["Al", "1e", "2/3", "1/3", 0]], "relaxed_in": "r²SCAN", "starting_structure": "a calculated one from the Open Quantum Materials Database"}, "values": {"mean_charges_e": {"Ti": 1.23, "Ni": -1.89, "Pt": -3.3, "Al": 1.36}, "charges_of_unlike_sites_e": {"Al1": 1.63, "Al2": 1.09}, "mean_basin_volumes_Å3": {"Ti": 10.7, "Ni": 20.2, "Pt": 29.2, "Al": 8.5}}, "ground_state": {"method": "r²SCAN", "program": "our DFT code", "energy_above_hull_meV_per_atom": 52, "magnetic_order": "antiferromagnetic"}, "run_times": {"this_property": ["Our DFT code, r²SCAN single point with Bader charges (24 atoms, 360 k-points, spin-polarised): 2.7 min on 16 vCPUs (AMD EPYC)."]}}